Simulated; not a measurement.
{"formula": "BaSn4Te5", "space_group": "Immm", "property": "electronic permittivity and Born charges", "method": {"name": "HSE06 perturbation theory, with the ions held, on the structure from r²SCAN+rVV10", "program": "dft", "known_error": "In our tests of HSE06 on 19 crystals without moments, the electronic permittivity was typically 2% from the measured one, and at worst 35% too low."}, "notes": ["The values leave out spin–orbit coupling.", "The remaining notes are on the crystal's structure and ground state.", "Without spin–orbit coupling, a narrow gap in r²SCAN+rVV10 of a compound of Sb, Te, Hg or Tl can be too wide as well as too narrow.", "With spin–orbit coupling a gap in r²SCAN+rVV10 is usually too narrow, so it needn't be nearer the real one than the gap without."], "caution": "Some of these results are doubtful; see the notes after them.", "values": {"electronic_permittivity": null, "refractive_index": null, "principal_refractive_indices": null, "birefringence": null, "reflectance_below_the_gap": null, "electronic_polarisability_Å3_per_formula_unit": null, "electronic_permittivity_tensor": null, "born_charges_e": null}, "structure": {"cell": {"a": 4.562, "b": 6.501, "c": 23.077}, "sites": [["Ba", "2a", 0, 0, 0], ["Sn", "4i", 0, 0, 0.2038], ["Sn", "4i", 0, 0, 0.3976], ["Te", "2d", 0.5, 0, 0.5], ["Te", "4j", 0.5, 0, 0.1108], ["Te", "4j", 0.5, 0, 0.3025]], "relaxed_in": "r²SCAN+rVV10", "starting_structure": "a calculated one from the Alexandria database"}, "ground_state": {"method": "r²SCAN+rVV10", "program": "dft", "energy_above_hull_meV_per_atom": 51, "magnetic_order": "none"}, "notes_on_the_results": {"notes": ["The numbers that follow are only as calculated, and are too unsure to count as results. The response to a field didn't converge with the k-points of our usual mesh, and no finer one was run.", "Electronic permittivity ε∞, with the ions held: 20.47 along a, 23.29 along b and 18.85 along c, with a mean of 20.87. Well below the gap and above the vibrations, the mean gives a refractive index of 4.568, and the birefringence is 0.484.", "Born charges in e, as means over directions: Ba +2.24 (principal values +1.60, +1.69 and +3.44), Sn1 +5.65 (principal values +4.41, +6.24 and +6.30), Sn2 +6.33, Te1 −4.73 (principal values −6.41, −6.29 and −1.50), Te2 −4.97 (principal values −6.39, −4.40 and −4.12), Te3 −5.77 (principal values −6.26, −6.23 and −4.82).", "Where the gap without exact exchange is narrow or closed, as it is here, HSE06's electronic permittivity can be far off.", "The structure's stability wasn't tested in HSE06. In r²SCAN+rVV10 a vibration at Γ is imaginary, at 51i cm⁻¹."]}, "run_times": {"this_property": ["HSE06 single point (10 atoms, 25 k-points): 29 s on 16 vCPUs (Intel Xeon).", "HSE06 DFPT permittivity and Born charges with their ground state (10 atoms, 25 k-points): 23 min on 32 vCPUs (Intel Xeon).", "Together these used 12 vCPU-hours."]}}